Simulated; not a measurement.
{"formula": "Y3Pd5", "space_group": "Cmcm", "property": "core-level shift in X-ray photoemission", "of": {"line": "Pd 3d", "reference": "palladium, in space group 225"}, "method": {"name": "r²SCAN without spin–orbit coupling, with a core electron lifted to the Fermi level on one atom in a supercell of 48 atoms, and the valence electrons relaxed (ΔSCF). Our own script subtracts the reference crystal's result", "program": "VASP 6.6.1", "known_error": "In our tests on 43 lines of metals it missed the measured shifts by 0.3 eV on average, and Pd's and Pt's in intermetallics were about 0.6 too high."}, "notes": ["The sites of Pd are numbered as the structure lists them, and a value without a site is the mean over its atoms.", "A positive shift is a higher binding energy than the reference's. The initial-state part is from the level's depth in the ground state, and the screening part is positive where the hole is screened less well than in the reference. Satellites, vibrations and surfaces are left out.", "The level's depth is from the crystal's own cell, and the screening part from two runs of the supercell with the same settings, with the hole and without. There the hole's atom is a species of its own, and the others may have softer PAW files.", "The reference was calculated at its measured structure."], "values": {"binding_energy_from_the_fermi_level_eV": 336.44, "binding_energy_shift_eV": 1.36, "initial_state_part_eV": 0.66, "screening_part_eV": 0.7, "binding_energy_from_the_fermi_level_by_site_eV": {"Pd1": 336.4, "Pd2": 336.48, "Pd3": 336.44}, "binding_energy_shift_by_site_eV": {"Pd1": 1.32, "Pd2": 1.4, "Pd3": 1.36}, "initial_state_part_by_site_eV": {"Pd1": 0.7, "Pd2": 0.66, "Pd3": 0.64}, "screening_part_by_site_eV": {"Pd1": 0.61, "Pd2": 0.73, "Pd3": 0.71}, "counted_from": "the Fermi level", "reference_counted_from": "the Fermi level"}, "structure": {"cell": {"a": 9.173, "b": 7.137, "c": 9.598}, "sites": [["Y", "4c", 0, 0.1212, 0.25], ["Y", "8e", 0.2975, 0, 0], ["Pd", "4c", 0, 0.5199, 0.25], ["Pd", "8f", 0, 0.1865, 0.548], ["Pd", "8g", 0.2221, 0.7806, 0.25]], "relaxed_in": "r²SCAN", "starting_structure": "a calculated one from the Open Quantum Materials Database"}, "ground_state": {"method": "r²SCAN", "program": "our DFT code", "energy_above_hull_meV_per_atom": 0, "magnetic_order": "none"}, "run_times": {"this_property": ["VASP, r²SCAN ground state with its core levels, 2 runs: 15 s (1 atom, 24×24×24 k-mesh) and 6.8 min (16 atoms, 294 k-points) on 16 vCPUs.", "VASP, r²SCAN ΔSCF core-level binding energy from a ground state and a core-hole run, 4 runs: from 4.9 min (27 atoms, 4×4×4 k-mesh) to 25 min (48 atoms, 36 k-points) on 16 vCPUs, summing to 60 min.", "Together these used 18 vCPU-hours.", "Its runs, timed or not, include those on its reference."]}}